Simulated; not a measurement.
{"formula": "Sr4AsSe2", "space_group": "Cmcm", "property": "magnetic ground state among collinear orders", "method": {"name": "r²SCAN+rVV10", "program": "dft", "known_error": "On insulators without a U in our tests, it told rightly whether a magnet has a net moment or is an antiferromagnet in 124 of 135, missed measured ordered moments by 0.4 μB on average, and gave an order to 9 of 22 that really have none. Its competing phases and elements may have used any of our builds. Put on one zero, their energies agreed within 0.13 meV per atom in nine of ten, but about one magnetic run in fifty ended in another state."}, "notes": ["The moments are spins alone, and a site's is that within a sphere whose radius is about 0.4 of its atom's shortest bond.", "A label such as Sr1 counts that element's sites, in the structure's order."], "caution": "Some of these results are doubtful; see the notes after them.", "values": {"magnetic_order": "antiferromagnetic", "kind_of_order_is_decided_in_this_method": true, "net_moment_μB_per_formula_unit": 0.0, "site_moments_μB": {"Sr1": [0.01, -0.01], "Sr2": [0.06, -0.06], "Sr3": [0.04, -0.04], "As": [0.01, -0.01], "Se": [0.01, -0.01]}, "list_of_orders": [{"order": "the ground state's order (spins opposed in all of the Sr2–Sr3 pairs at 4.23 Å, none of the Sr3–Sr3 pairs at 4.39 Å, all at 4.45 Å, all of the Sr2–Sr3 pairs at 6.14 Å and 4/5 of the Sr3–Sr3 pairs at 7.47 Å)", "energy_meV_per_magnetic_atom": -5.9}, {"order": "spins opposed in all of the Sr2–Sr3 pairs at 4.23 Å, none of the Sr3–Sr3 pairs at 4.39 Å, half at 4.45 Å, half of the Sr2–Sr3 pairs at 6.14 Å and 9/10 of the Sr3–Sr3 pairs at 7.47 Å", "energy_meV_per_magnetic_atom": -4.8}, {"order": "spins opposed in none of the Sr2–Sr3 pairs at 4.23 Å, none of the Sr3–Sr3 pairs at 4.39 Å, all at 4.45 Å, all of the Sr2–Sr3 pairs at 6.14 Å and 1/5 of the Sr3–Sr3 pairs at 7.47 Å", "energy_meV_per_magnetic_atom": -3.0}, {"order": "parallel spins", "energy_meV_per_magnetic_atom": 0}]}, "structure": {"cell": {"a": 4.392, "b": 14.277, "c": 14.703}, "sites": [["Sr", "4a", 0, 0, 0], ["Sr", "4c", 0, 0.4556, 0.25], ["Sr", "8f", 0, 0.2753, 0.6292], ["As", "4c", 0, 0.1135, 0.25], ["Se", "8f", 0, 0.3651, 0.0583]], "relaxed_in": "r²SCAN+rVV10", "starting_structure": "a calculated one from the Alexandria database"}, "ground_state": {"method": "r²SCAN+rVV10", "program": "dft", "energy_above_hull_meV_per_atom": 83}, "notes_on_the_results": {"notes": ["By their coarse meshes of k-points, the list's energies can be several meV off.", "Spins are parallel out to 3.55 Å, and opposed in all of the Sr2–Sr3 pairs at 4.23 Å and in none at 4.34 Å. Each spin is spread over several atoms or lies between them. The spin density's absolute value adds up to 0.89 μB per formula unit, and the moments within atomic spheres, without their signs, to 0.17. The state that counts as parallel spins has a net moment of 0.99 μB per formula unit.", "This is the lowest state found from 21 collinear starts. The list's distances and energies, per magnetic atom, are from rougher runs with fewer k-points, on the structure relaxed from parallel spins. With the full k-points, and relaxed only where that promised a gain, this state lies 6.8 meV per magnetic atom below parallel spins. Relaxing this order promised next to no gain, so its structure is the one to which the parallel start relaxed. Most of the moment lies outside the spheres of the atoms that count as magnetic, so these energies aren't couplings between those atoms' spins. The list leaves out the starts that lost their opposed spins, or that were compared only on other k-points, and some higher states. In the list, the state at 0 is a metal. The atoms that count as magnetic here are 3/4 of the Sr."]}}